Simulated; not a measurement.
{"formula": "NaAsS2", "space_group": "P2_1/c", "property": "the gap and the moments in HISS, a hybrid with two range separations", "method": {"name": "a middle-range hybrid, starting from the crystal as relaxed in r²SCAN", "program": "dft", "run_in": "HISS", "in_general": "HISS has exact exchange only at middle range (Lucero et al., 2012). Spin–orbit coupling and zero-point motion are left out. Allowing for those, in our tests it usually beat HSE06 in main-group semiconductors above 1.5 eV (tetrahedral ones mostly within 0.3), copper and silver halides, and wide-gap ionic crystals, though there it stays too narrow. Narrower gaps were too wide, and transition-metal oxides' by up to 3 eV. The DFT code gives the levels and the moments, and our own scripts find the band edges among them.", "caveats": ["The authors of HISS fitted its three parameters partly to the band gaps of a small set of solids, and this crystal may have been among them."]}, "notes": ["The DFT code calculated the crystal as relaxed in r²SCAN, with no atom moved, in HISS, which has exact exchange only at middle range, on PBE: at most 36%, where two electrons are 0.8 Å apart, and none where they meet or are far apart."], "structure": {"cell": {"a": 5.855, "b": 11.526, "c": 5.608, "beta": 90.65}, "sites": [["Na", "4e", -0.0013, 0.1248, 0.2631], ["As", "4e", 0.4423, 0.1444, 0.7499], ["S", "4e", 0.0725, 0.1258, 0.7644], ["S", "4e", 0.4942, 0.6606, 0.1605]], "relaxed_in": "r²SCAN", "starting_structure": "a measured one from the Crystallography Open Database"}, "values": {"band_gap_by_HISS_in_eV": 2.25, "excess_of_the_least_direct_gap_over_the_band_gap_by_HISS_in_eV": 0}, "notes_on_the_results": {"notes": ["Band gap (HISS): 2.25 eV, direct, at the zone-boundary point k = (0.5, 0, 0). r²SCAN's own gap is 1.55 eV, and direct. Here k is in the reciprocal axes of the conventional cell."]}, "run_times": {"this_calculation": ["HISS single point with band energies (16 atoms, 24 k-points, bands at 5 k-points): 96 s on 16 vCPUs (AMD EPYC)."]}}